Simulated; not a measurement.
{"formula": "Ca2N2F", "space_group": "C2/c", "property": "relaxed structure and formation energy", "method": {"name": "r²SCAN", "program": "dft", "known_error": "On compounds other than oxides and halides in our tests, it missed measured formation enthalpies by 0.06 eV per atom and volumes by 1.6% on average. Its competing phases and elements may have used any of our builds. Put on one zero, their energies agreed within 0.13 meV per atom in nine of ten, but about one magnetic run in fifty ended in another state."}, "notes": ["A learned potential took the relaxation's first steps, and DFT finished it. No distortion of lower symmetry was looked for, except any that an order of spins or orbitals brings, so the crystal may be unstable against one.", "The hull is built from a list of measured and predicted phases of these elements, in the same method. Most of those were relaxed by a learned potential and then loosely by DFT, which in a few left the potential's cell as it was.", "The states at the Fermi level are averaged over about 0.1 eV.", "The formation energy is relative to fcc Ca, N₂ molecules and F₂ molecules.", "Our list of phases has no other structure of this formula, so none was compared."], "structure": {"cell": {"a": 12.488, "b": 4.065, "c": 6.13, "beta": 108.46}, "sites": [["Ca", "8f", 0.1397, 0.1736, 0.1146], ["N", "8f", 0.2186, 0.3738, 0.516], ["F", "4e", 0, 0.9319, 0.25]], "relaxed_in": "r²SCAN", "before_relaxation": {"source": "a calculated one from the Alexandria database", "space_group": "C2/c", "cell": {"a": 12.652, "b": 4.095, "c": 6.186, "beta": 108.4}, "sites": [["Ca", "8f", 0.1407, 0.1742, 0.1131], ["N", "8f", 0.2192, 0.3743, 0.516], ["F", "4e", 0, 0.9363, 0.25]]}}, "values": {"formation_energy_eV_per_atom": -1.763, "energy_above_hull_meV_per_atom": 72, "cohesive_energy_eV_per_atom": 4.69, "band_gap_eV": 0.0, "states_at_fermi_level_per_eV_per_atom": 0.23, "unenhanced_sommerfeld_coefficient_mJ_per_K2_per_mol_of_atoms": 0.55, "density_g_per_cm3": 2.86, "volume_Å3_per_atom": 14.76, "magnetic_order": "none", "dimensions_of_bonding": 3, "is_polar": false, "nearest_neighbours_Å": {"N–N": 1.33, "Ca–N": 2.26, "Ca–F": 2.37}, "neighbours": {"Ca": "5 N at 2.26 to 2.58 Å and 2 F at 2.37 and 2.40 Å", "N": "1 N at 1.33 Å and 5 Ca at 2.26 to 2.58 Å", "F": "4 Ca (2 at 2.37 and 2 at 2.40 Å)"}, "shortest_distances_of_other_pairs_Å": {"Ca–Ca": 3.37}, "lowest_mixture_of_other_formulas": [{"formula": "CaN2", "space_group": "I4/mmm", "share_of_atoms": 0.45, "formation_energy_eV_per_atom": -0.648, "structure_is_from": "the Materials Project"}, {"formula": "Ca2NF", "space_group": "I4_1/amd", "share_of_atoms": 0.4, "formation_energy_eV_per_atom": -2.265, "structure_is_from": "the Materials Project"}, {"formula": "CaF2", "space_group": "Fm-3m", "share_of_atoms": 0.15, "formation_energy_eV_per_atom": -4.245, "structure_is_from": "the Materials Project"}], "energy_above_that_mixture_meV_per_atom": 72}, "notes_on_the_results": {"notes": ["Through its 5 N and 2 F, Ca shares faces with 4 Ca, edges with 4 Ca, and corners with 6 Ca.", "No lower state came from starting with parallel or opposed spins.", "Its electrons could fill whole bands, but these overlap the next by at least 0.76 eV."]}, "run_times": {"relaxation_and_ground_state": ["The learned potential PET-MAD, first guess at the structure, which DFT may not use (10 atoms): 15 s on 4 vCPUs (AMD EPYC).", "r²SCAN single point, 4 runs (10 atoms): from 12 s (225 k-points, light settings) to 22 s (288 k-points, light settings) on 4 vCPUs (AMD EPYC), summing to 69 s.", "r²SCAN single point, 8 runs: from 10 s (10 atoms, 225 k-points, spin-polarised, light settings) to 49 s (20 atoms, 120 k-points, spin-polarised, light settings) on 16 vCPUs (AMD EPYC), summing to 2.5 min.", "r²SCAN relaxation, 2 runs (10 atoms): 12 s (270 k-points, 6 steps) and 19 s (640 k-points, 4 steps) on 16 vCPUs (AMD EPYC).", "r²SCAN single point with band energies (10 atoms, 360 k-points, bands at 463 k-points): 17 s on 16 vCPUs (AMD EPYC).", "Together these used 58 vCPU-minutes."]}}